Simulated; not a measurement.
{"formula": "K3SmAs2S8", "space_group": "C2/c", "property": "a lanthanide's 4f levels, the gap with them, and whether a valence holds", "method": {"name": "r²SCAN+U on the 4f shell, starting from the crystal as relaxed in r²SCAN+rVV10", "program": "our DFT code", "settings": {"U": 5, "valence": 3}, "run_in": "r²SCAN+U, with Sm³⁺ and U = 5 eV", "in_general": "The crystal is recalculated, unmoved, with U on the 4f electrons, their spins usually parallel, without spin–orbit coupling or multiplets. Gaps are mostly too narrow: at U = 5 eV, EuO gets 0.3 eV in its measured cell, against 0.9 measured (Steeneken, arXiv:1203.6771), and less if relaxed without U. Trivalent ions' 4f levels lie too low against anions' states (empty ones by 1.5–2.5 eV in four oxides), widening Ce³⁺'s gaps. Our DFT code or VASP gives the states and their weights on the 4f shell, and our own scripts steer the shell to its valence and read the levels from those weights.", "caveats": ["This method tends to put a trivalent ion's 4f levels too low against an anion's states. At U = 5 eV, measured gaps put that error at 1.5 to 2.5 eV for the empty levels of four oxides. Filled levels seem at least as far off, and the error may be different beside other anions.", "The U of 5 eV was chosen here among published values, partly by the measured gaps of the lanthanides' sesquioxides, which may have included this crystal.", "Our PAW files hold the 4f electrons of Sm in the core, as those of a trivalent ion, so its 4f moments and levels are left out unless a method treats that shell by name."]}, "values": {"band_gap_with_the_4f_electrons_by_r²SCAN+U_in_eV": 1.08, "position_of_the_highest_filled_4f_level_by_r²SCAN+U_in_eV": -5.1, "position_of_the_lowest_empty_4f_level_by_r²SCAN+U_in_eV": 1.1, "whether_the_4f_shell_keeps_its_valence_in_r²SCAN+U": true}, "structure": {"cell": {"a": 10.365, "b": 18.595, "c": 8.753, "beta": 116.46}, "sites": [["K", "4a", 0, 0, 0], ["K", "4e", 0, 0.2362, 0.25], ["K", "4e", 0, 0.4957, 0.25], ["Sm", "4e", 0, 0.7435, 0.25], ["As", "8f", 0.219, 0.3785, 0.1047], ["S", "8f", 0.0118, 0.3576, 0.5161], ["S", "8f", 0.1833, 0.1755, 0.6488], ["S", "8f", 0.2005, 0.1714, 0.0618], ["S", "8f", 0.2456, 0.0085, 0.872]], "relaxed_in": "r²SCAN+rVV10", "starting_structure": "a measured one from the Crystallography Open Database"}, "notes_on_the_results": {"notes": ["4f levels: our DFT code calculated the crystal again in r²SCAN+U, with U − J = 5 eV on Sm's 4f electrons, which are in the valence, without spin–orbit coupling and without moving an atom. It started Sm as Sm³⁺, 4f⁵, with all 4f spins parallel. Its U acts on the neutral atom's orbitals, made orthogonal to their neighbours'.", "The shell keeps that count. Its empty orbitals take 0.11 electrons more, by mixing with the neighbours' states.", "The highest filled 4f level is centred 5.1 eV below the top of the filled states that are less than half 4f, and the lowest empty one 1.1 eV above that top. This method tends to put a trivalent ion's 4f levels too low against an anion's states. At U = 5 eV, measured gaps put that error at 1.5 to 2.5 eV for the empty levels of four oxides. Filled levels seem at least as far off, and the error may be different beside other anions.", "Band gap with the 4f electrons: 1.08 eV, from states that are 0% 4f to states that are 96% 4f. Between the states that are less than half 4f, it is about 2.0 eV.", "The spin moment on Sm, by Hirshfeld's partition, is 5.09 μB, and the net spin moment 5.00 μB per formula unit. By Hund's rules the free ion has an orbital moment too, which is left out here, and which opposes the spin, for J = 5/2 and gJ = 0.71 μB.", "Which orbitals start filled was chosen by a search in PBEsol+U, which doesn't prove that no filling is lower.", "That search and a first r²SCAN+U run were in our DFT code. The final run began from the first one's filling, and was free to descend from it to a nearby lower state. It did so, to a filling with less symmetry.", "Our comparisons with measurement were made on an earlier build, with other PAW data, and haven't been repeated on this one."]}, "run_times": {"this_calculation": ["Our DFT code, r²SCAN+U ground state and band edges, after a search of 4f occupations in PBEsol+U (28 atoms, 12 k-points, spin-polarised): 2.7 min on 32 vCPUs (AMD EPYC).", "Our DFT code, r²SCAN+U ground state and band edges, from the first run's 4f occupations (28 atoms, 12 k-points, spin-polarised): 12 min on 16 vCPUs (Intel Xeon).", "Together these used 4.6 vCPU-hours."]}}